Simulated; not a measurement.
{"formula": "C7H9ClN4O", "space_group": "P-1", "property": "electric field gradients and quadrupole couplings", "method": {"name": "r²SCAN+rVV10", "program": "dft", "known_error": "In our tests on 74 crystals, 83 quadrupole couplings of various elements lay typically 10% from the measured ones, and within 25% four times in five, though small ones can be far off."}, "notes": ["The gradients are for atoms at rest. Vzz is the tensor's principal value of largest size. A coupling is the size of eQVzz/h, for the isotope's tabulated quadrupole moment Q (Stone, IAEA, INDC(NDS)-0833, 2021). A site's number counts its element's sites in the structure's order.", "Our tests had no ²H, and no ¹⁴N in a molecule. Where water or a CH₃, NH₃ or NH₄ group turns, a measured coupling is an average, and can be far smaller.", "The remaining notes are on the crystal's structure and ground state.", "In a crystal of molecules, the gap in r²SCAN+rVV10 was typically 35 to 45% narrower than by G₀W₀ in our tests."], "caution": "Some of these results are doubtful; see the notes after them.", "structure": {"cell": {"a": 4.674, "b": 8.167, "c": 11.425, "alpha": 104.48, "beta": 94.71, "gamma": 103.41}, "sites": [["C", "2i", 0.0389, 0.159, 0.2895], ["C", "2i", 0.0998, 0.013, 0.3356], ["C", "2i", 0.1189, 0.1784, 0.1765], ["C", "2i", 0.0984, 0.5978, 0.8154], ["C", "2i", 0.1059, 0.7249, 0.6516], ["C", "2i", 0.192, 0.471, 0.8723], ["C", "2i", 0.3779, 0.9516, 0.1595], ["H", "2i", -0.0014, 0.3865, 0.8941], ["H", "2i", 0.1082, 0.0876, 0.6727], ["H", "2i", 0.178, 0.7219, 0.5632], ["H", "2i", 0.196, 0.0633, 0.4323], ["H", "2i", 0.286, 0.5172, 0.6614], ["H", "2i", 0.3382, 0.0926, 0.033], ["H", "2i", 0.3338, 0.545, 0.959], ["H", "2i", 0.312, 0.3921, 0.8145], ["H", "2i", 0.3793, 0.8413, 0.2989], ["O", "2i", 0.4633, 0.131, 0.8988], ["N", "2i", 0.0507, 0.2975, 0.1254], ["N", "2i", 0.1755, 0.6069, 0.7057], ["N", "2i", 0.2742, 0.0734, 0.1142], ["N", "2i", 0.3082, 0.9348, 0.2676], ["Cl", "2i", 0.4896, 0.6685, 0.4006]], "relaxed_in": "r²SCAN+rVV10", "starting_structure": "a measured one from the Crystallography Open Database"}, "values": {"sites": {"C1": {"Vzz_1e21_V_per_m2": 1.76, "asymmetry": 0.4}, "C2": {"Vzz_1e21_V_per_m2": 3.16, "asymmetry": 0.59}, "C3": {"Vzz_1e21_V_per_m2": 3.02, "asymmetry": 0.68}, "C4": {"Vzz_1e21_V_per_m2": 3.4, "asymmetry": 0.95}, "C5": {"Vzz_1e21_V_per_m2": -3.62, "asymmetry": 0.79}, "C6": {"Vzz_1e21_V_per_m2": 1.35, "asymmetry": 0.56}, "C7": {"Vzz_1e21_V_per_m2": 2.38, "asymmetry": 0.65}, "H1": {"Vzz_1e21_V_per_m2": 2.81, "asymmetry": 0.03, "isotope": "2H", "quadrupole_coupling_size_MHz": 0.194, "highest_NQR_line_MHz": 0.147}, "H2": {"Vzz_1e21_V_per_m2": 2.55, "asymmetry": 0.08, "isotope": "2H", "quadrupole_coupling_size_MHz": 0.176, "highest_NQR_line_MHz": 0.136}, "H3": {"Vzz_1e21_V_per_m2": 2.55, "asymmetry": 0.08, "isotope": "2H", "quadrupole_coupling_size_MHz": 0.176, "highest_NQR_line_MHz": 0.136}, "H4": {"Vzz_1e21_V_per_m2": 2.54, "asymmetry": 0.08, "isotope": "2H", "quadrupole_coupling_size_MHz": 0.176, "highest_NQR_line_MHz": 0.135}, "H5": {"Vzz_1e21_V_per_m2": 2.36, "asymmetry": 0.19, "isotope": "2H", "quadrupole_coupling_size_MHz": 0.163, "highest_NQR_line_MHz": 0.13}, "H6": {"Vzz_1e21_V_per_m2": 2.53, "asymmetry": 0.22, "isotope": "2H", "quadrupole_coupling_size_MHz": 0.175, "highest_NQR_line_MHz": 0.14}, "H7": {"Vzz_1e21_V_per_m2": 2.75, "asymmetry": 0.04, "isotope": "2H", "quadrupole_coupling_size_MHz": 0.19, "highest_NQR_line_MHz": 0.144}, "H8": {"Vzz_1e21_V_per_m2": 2.73, "asymmetry": 0.04, "isotope": "2H", "quadrupole_coupling_size_MHz": 0.189, "highest_NQR_line_MHz": 0.144}, "H9": {"Vzz_1e21_V_per_m2": 2.89, "asymmetry": 0.2, "isotope": "2H", "quadrupole_coupling_size_MHz": 0.2, "highest_NQR_line_MHz": 0.16}, "O": {"Vzz_1e21_V_per_m2": -12.5, "asymmetry": 0.76, "isotope": "17O", "quadrupole_coupling_size_MHz": 7.75, "highest_NQR_line_MHz": 2.13}, "N1": {"Vzz_1e21_V_per_m2": -8.58, "asymmetry": 0.1, "isotope": "14N", "quadrupole_coupling_size_MHz": 4.24, "highest_NQR_line_MHz": 3.28}, "N2": {"Vzz_1e21_V_per_m2": 2.83, "asymmetry": 0.84, "isotope": "14N", "quadrupole_coupling_size_MHz": 1.4, "highest_NQR_line_MHz": 1.34}, "N3": {"Vzz_1e21_V_per_m2": -6.68, "asymmetry": 0.46, "isotope": "14N", "quadrupole_coupling_size_MHz": 3.3, "highest_NQR_line_MHz": 2.85}, "N4": {"Vzz_1e21_V_per_m2": -8.22, "asymmetry": 0.41, "isotope": "14N", "quadrupole_coupling_size_MHz": 4.06, "highest_NQR_line_MHz": 3.46}, "Cl": {"Vzz_1e21_V_per_m2": 3.09, "asymmetry": 0.52, "Vzz_axis": "at 15° to the line to its nearest atom, an H", "isotope": "35Cl", "quadrupole_coupling_size_MHz": 6.11, "highest_NQR_line_MHz": 3.19}}}, "ground_state": {"method": "r²SCAN+rVV10", "program": "dft", "energy_above_hull_meV_per_atom": 141, "magnetic_order": "none"}, "notes_on_the_results": {"notes": ["By Löwdin's projections, Cl's p orbital along the axis of Vzz holds 1.85 electrons, and the two across it 1.93 each on average. These counts move charge from anions to cations, so they compare only between sites with like neighbours, and to about 0.03 electron. In our tests an imbalance of under 0.2 electron followed the gradient poorly.", "Where the asymmetry is near 1, Vzz's sign and axis say little.", "The remaining notes are on the crystal's structure and ground state.", "Its volume ends 7% smaller than in the measured structure from which it began. The calculation leaves out thermal and zero-point expansion."]}, "run_times": {"this_property": ["r²SCAN+rVV10 single point with electric field gradients (44 atoms, 120 k-points): 16 s on 16 vCPUs (AMD EPYC).", "r²SCAN+rVV10 single point (44 atoms, 120 k-points): 31 s on 16 vCPUs (Intel Xeon).", "Together these used 13 vCPU-minutes."]}}